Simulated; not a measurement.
{"formula": "CaCu2In9", "space_group": "I4_1/amd", "property": "relaxed structure and formation energy", "method": {"name": "r²SCAN", "program": "dft", "known_error": "On alloys and other crystals with few anions or none in our tests, it missed measured formation enthalpies by 0.05 eV per atom and volumes by 1.5% on average. Its competing phases and elements may have used any of our builds. Put on one zero, their energies agreed within 0.13 meV per atom in nine of ten, but about one magnetic run in fifty ended in another state."}, "notes": ["DFT took every step of the relaxation. No distortion of lower symmetry was looked for, except any that an order of spins or orbitals brings, so the crystal may be unstable against one.", "The hull is built from a list of measured and predicted phases of these elements, in the same method. Most of those were relaxed by a learned potential and then loosely by DFT, which in a few left the potential's cell as it was.", "In our tests the cohesive energies of 22 transition metals missed by 0.4 eV per atom on average, and a compound carries its elements' errors in proportion.", "The states at the Fermi level are averaged over about 0.1 eV.", "A label such as In1 counts that element's sites, in the structure's order.", "The formation energy is relative to fcc Ca, fcc Cu and tetragonal In.", "Our list of phases has no other structure of this formula, so none was compared."], "caution": "Some of these results are doubtful; see the notes after them.", "values": {"formation_energy_eV_per_atom": -0.05, "energy_above_hull_meV_per_atom": 138, "cohesive_energy_eV_per_atom": 2.67, "band_gap_eV": 0.0, "states_at_fermi_level_per_eV_per_atom": 0.33, "unenhanced_sommerfeld_coefficient_mJ_per_K2_per_mol_of_atoms": 0.78, "density_g_per_cm3": 6.83, "volume_Å3_per_atom": 24.32, "magnetic_order": "none", "dimensions_of_bonding": 3, "is_polar": false, "nearest_neighbours_Å": {"Cu–In": 2.63, "Ca–In": 3.59}, "neighbours": {"Ca": "16 In (8 at 3.59 and 8 at 3.85 Å)", "Cu": "6 In (4 at 2.63 and 2 at 3.04 Å)", "In1": "4 Cu at 3.04 Å and 8 In at 3.25 Å", "In2": "1 Cu at 2.63 Å, 7 In at 2.89 to 3.27 Å and 2 Ca at 3.59 and 3.85 Å [1 more Cu at 3.59 Å]"}, "lowest_mixture_of_other_formulas": [{"formula": "CuIn2", "space_group": "Fm-3m", "share_of_atoms": 0.5, "formation_energy_eV_per_atom": -0.078, "structure_is_by_analogy": true}, {"formula": "CaIn2", "space_group": "P6_3/mmc", "share_of_atoms": 0.25, "formation_energy_eV_per_atom": -0.594, "structure_is_from": "the Materials Project"}, {"formula": "In", "share_of_atoms": 0.25}], "energy_above_that_mixture_meV_per_atom": 138}, "structure": {"origin_choice": 2, "cell": {"a": 11.253, "c": 9.218}, "sites": [["Ca", "4a", 0, 0.75, 0.125], ["Cu", "8d", 0, 0, 0.5], ["In", "4b", 0, 0.25, 0.375], ["In", "32i", 0.1284, 0.0668, 0.1528]], "relaxed_in": "r²SCAN", "before_relaxation": {"source": "a guess, made by putting other elements into a known structure and scaling its cell", "space_group": "I4_1/amd", "origin_choice": 2, "cell": {"a": 12.074, "c": 8.125}, "sites": [["Ca", "4a", 0, 0.75, 0.125], ["Cu", "8d", 0, 0, 0.5], ["In", "4b", 0, 0.25, 0.375], ["In", "32i", 0.1238, 0.0489, 0.1852]]}}, "notes_on_the_results": {"notes": ["The crystal's relaxation moved far from the starting structure.", "Started from a learned potential's guess instead, DFT ends with 16 of the 24 atoms over 0.15 Å from the places that are given, by up to 0.18 Å for In, in a cell that is strained by up to 25%. That is 113 meV higher for all 24 atoms together, though on another k-mesh.", "No moments survive from a start with parallel spins."]}, "run_times": {"relaxation_and_ground_state": ["The learned potential PET-MAD, first guess at the structure, which DFT may not use (24 atoms): 20 s on 4 vCPUs (Intel Xeon).", "r²SCAN single point, 4 runs (24 atoms): from 23 s (3×3×3 k-mesh, spin-polarised) to 43 s (4×4×4 k-mesh, light settings) on 4 vCPUs (Intel Xeon), summing to 2.1 min.", "r²SCAN single point, 3 runs (24 atoms): from 15 s (4×4×4 k-mesh, spin-polarised, light settings) to 20 s (81 k-points, spin-polarised, light settings) on 16 vCPUs (Intel Xeon), summing to 54 s.", "r²SCAN relaxation, 7 runs (24 atoms): from 19 s (32 k-points, 6 steps) to 56 s (192 k-points, 5 steps) on 16 vCPUs, summing to 3.6 min.", "r²SCAN single point with band energies (24 atoms, 96 k-points, bands at 60 k-points): 36 s on 16 vCPUs (Intel Xeon).", "Together these used 91 vCPU-minutes."]}}